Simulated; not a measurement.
{"formula": "Y5In6", "space_group": "Immm", "property": "plasma frequency and Fermi velocity", "method": {"name": "r²SCAN", "program": "The DFT code and BoltzTraP2 26.3.1", "known_error": "In our tests on 28 metals, its plasma frequencies missed the measured ones by 13% in the median and were mostly too high, most of all in the magnets Fe and FeSn, at 1.7 and 2.6 times the measured."}, "notes": ["BoltzTraP2 interpolated the bands from 2236 irreducible k-points. The sums over the Fermi surface are at 300 K, without spin–orbit coupling. The plasma frequency is Drude's, unscreened. All electrons are taken to have one mean free path λ, which isn't calculated. Correlations that make electrons heavier are left out."], "structure": {"cell": {"a": 5.262, "b": 7.312, "c": 15.73}, "sites": [["Y", "2a", 0, 0, 0], ["Y", "4i", 0, 0, 0.3218], ["Y", "4j", 0.5, 0, 0.1585], ["In", "4h", 0, 0.2107, 0.5], ["In", "8l", 0, 0.2717, 0.1554]], "relaxed_in": "r²SCAN", "starting_structure": "a calculated one from the Alexandria database"}, "values": {"plasma_frequency_eV": 2.91, "rms_fermi_velocity_1e5_m_per_s": 3.77, "resistivity_times_mean_free_path_1e-16_ohm_m2": 24.8, "lowest_plasma_frequency_eV": 2.49, "highest_plasma_frequency_eV": 3.32, "resistivity_times_mean_free_path_along_best_axis_1e-16_ohm_m2": 19.2, "resistivity_times_mean_free_path_along_worst_axis_1e-16_ohm_m2": 36.3}, "ground_state": {"method": "r²SCAN", "program": "dft", "energy_above_hull_meV_per_atom": 100, "magnetic_order": "none"}, "notes_on_the_results": {"notes": ["The plasma frequency is 3.32 eV along b, 2.86 along a and 2.49 along c, with a root mean square of 2.91. On their own k-mesh, these sums have 0.63 states per eV and atom at the Fermi level.", "The resistivity times λ is 19.2 × 10⁻¹⁶ Ω m² along b, 24.1 along a and 36.3 along c, with a harmonic mean of 24.8."]}, "run_times": {"this_property": ["r²SCAN single point with band energies, 10 runs (11 atoms, 144 k-points): from 8 s (bands at 50 k-points) to 36 s (bands at 320 k-points) on 16 vCPUs, summing to 4.0 min.", "BoltzTraP2, band interpolation and Boltzmann transport, 5 runs (11 atoms, 7 bands): from 3 s (50 irreducible k-points) to 27 s (2,236 irreducible k-points) on 4 vCPUs (Intel Xeon), summing to 47 s.", "Together these used 67 vCPU-minutes."]}}